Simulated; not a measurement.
{"formula": "Ti6CrSn2", "space_group": "P-62m", "property": "magnetocrystalline anisotropy and orbital moments", "method": {"name": "r²SCAN with spin–orbit coupling, in the projected form, by second variation, summed by tetrahedra, without the spins' canting", "program": "dft", "known_error": "On 20 ferromagnetic metals in our tests, given their measured structures and orders, it had the measured easy direction for 16 and the anisotropy constant within a factor of two for 10, but another order can reverse its sign. r²SCAN has no unique form for spins that can tilt. On 60 random magnets with small cells, in the DFT code but with smearing, older PAW data and coarser k-meshes, the spin–orbit part in its multicollinear form, which we trust less, differed from the projected form's by a median of 21%, and had the other sign for 6."}, "notes": ["The anisotropy is for 0 K, and includes the dipolar energy. We haven't tested the orbital moments against measurements.", "An element's sites are numbered as they come in the structure.", "The remaining notes are on the crystal's structure and ground state.", "r²SCAN puts the magnetic metals Cr, Fe and Co too low in energy beside many of their compounds, so one that has been made can seem unstable, most of all where that element is among its competing phases.", "A non-collinear magnetic order, of which none was calculated, may be lower.", "r²SCAN can give a metal moments that are too large, or that the real one lacks, and can choose the wrong order."], "caution": "The crystal's structure or ground state is in some doubt; see the notes after the results.", "values": {"anisotropy_constant_MJ_per_m3": 0.071, "anisotropy_energy_meV_per_magnetic_atom": 0.072, "easy_axis": "[210]", "hard_axis": "c", "direction_is_clear_of_the_k_point_error": true, "orbital_moments_μB": {"spins along [210]": {"Ti1": -0.015, "Cr": -0.013}, "spins along b": {"Ti1": -0.016, "Cr": -0.013}}}, "structure": {"cell": {"a": 7.643, "c": 3.206}, "sites": [["Ti", "3f", 0.3643, 0, 0], ["Ti", "3g", 0.7476, 0, 0.5], ["Cr", "1a", 0, 0, 0], ["Sn", "2d", "1/3", "2/3", 0.5]], "relaxed_in": "r²SCAN", "starting_structure": "a calculated one from the Alexandria database"}, "ground_state": {"method": "r²SCAN", "program": "dft", "energy_above_hull_meV_per_atom": 86, "magnetic_order": "antiferromagnetic"}, "notes_on_the_results": {"notes": ["In the calculated order, spins are opposed in all of the Cr–Cr pairs at 3.21 Å. The real crystal's pattern can be another.", "Spin–orbit coupling is added to the collinear state by second variation. In r²SCAN the spin moments within atomic spheres are Ti1 ±0.85 and ±0.68; Cr ±2.08 μB. The magnetic atoms are taken to be those of Cr.", "The easiest direction is [210]. Spins along b cost 0.072 meV per magnetic atom more, and along c, the hardest, 0.077. The barrier between the first two is K = 0.071 MJ/m³, to within about 0.003 from the k-points and how they are summed. The order has less symmetry than the crystal, and this is for the domain whose spins are reversed by the shortest step along [110] and kept by that along b.", "In meV per magnetic atom, the energy along b less that along [210] is made of +0.071 from spin–orbit coupling in second variation with smearing, +0.003 from removing the smearing and −0.002 from the dipolar fields between the atoms (without a sample's shape). Half the change in each element's spin–orbit energy is Ti +0.001, Cr −0.002, Sn +0.071. That splits what two elements cause together equally between them, and would add up to the first part if second order were exact.", "Orbital moments are means over a site's atoms, projected on orthogonalised (Löwdin) atomic orbitals, in second variation, and positive where parallel to the atom's spin.", "The dipolar part is summed over the spin density of the run without spin–orbit coupling. It leaves out each atom's field on itself, taking an atom to be all the points that lie nearest to it. With touching spheres as the atoms, it would be −0.001 meV per magnetic atom, in place of −0.002.", "In its projected form, r²SCAN sees the spin density only along the direction that is being tested, so a tilt of the spins away from that direction has no exchange field. Symmetry lets the spins cant when they lie along some of these directions. The projected form leaves out the energy of that canting, which can exceed the whole anisotropy, and reverse its sign.", "The finest k-mesh has 1,080 points. The directions' energies are summed on it by tetrahedra, which have no smearing but converge more slowly with the k-mesh. The density, the spin and orbital moments and the elements' shares have a Gaussian smearing of 0.1 eV. The PAW data and the cutoff, of 528 eV, are the defaults of the DFT code.", "The remaining notes are on the crystal's structure and ground state.", "In its magnetic order, a distortion strains the crystal by up to 0.3% and shifts atoms by up to 0.03 Å, which is averaged out in the structure that is given."]}, "run_times": {"this_property": ["r²SCAN single point (18 atoms, 135 k-points, spin-polarised): 89 s on 8 vCPUs (Intel Xeon).", "NumPy and SciPy, dipolar sum over the spin density: 13 s on 8 vCPUs (Intel Xeon).", "r²SCAN single point with force-theorem magnetic anisotropy, continued from the converged state (18 atoms, 135 k-points, 1,080-point k-mesh for the non-self-consistent bands, spin-polarised): 17 min on 8 vCPUs (Intel Xeon).", "Together these used 2.4 vCPU-hours."]}}